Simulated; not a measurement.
{"fragment": "H2", "formula": "H2", "covered_by": "Cl*, 14 in the cell, or 9.2 a nm²", "face": "TaSi₂(10-12)", "about": "Part of a network of reactions for the thermal atomic layer deposition of TaSi2 on itself. The slab was cut from the crystal at rev-vdW-DF2's lattice (a = 4.800, c = 6.586 Å), and is 7.6 Å thick, with its lowest 52% of atoms held and Si outermost. In rev-vdW-DF2 it had the lowest surface energy of 24 endings of 6 low-index faces that aren't polar, each in its smallest cell, at chemical potentials midway between those of the film's equilibria with its two neighbouring solids. In rev-vdW-DF2's tests of this slab with Cl, CO and an adatom, a finer k-mesh than the energies' moved an energy of adsorption by up to 0.009 eV (0.6%), a wider cell (where the site was the same) by 0.01 eV (0.7%), and more held layers by 0.06 eV (3.8%), where the percentages are of those energies' mean size.", "method": "Plane-wave PAW DFT in our DFT code. rev-vdW-DF2 made the structures and vibrations, from starts that learned potentials proposed, and r²SCAN+rVV10, optB88-vdW and RPBE are single points on those structures. optB88-vdW is close kin to rev-vdW-DF2, so their agreement shows little. RPBE has no dispersion, so it binds large fragments too weakly, to the slab and to each other. A star marks what is adsorbed. Energies are electronic, with no zero-point energy unless they say so. PET-MAD ran with D3 dispersion. The slab is Ta27Si60, with its lowest 45 atoms held, in a cell of 1.53 nm² by 25 Å, with a dipole correction. Its k-mesh is 2×2 shifted for structures and 3×3 shifted for energies, which are extrapolated from a Gaussian smearing of 0.2 eV. Each energy had a search for lower electronic states. rev-vdW-DF2's also tested for a magnet, and the other methods have spin only where it found one. In a bond or a structure the slab's atoms are marked (s) and the layer's (l), and z is from the slab's highest atom under the layer alone. Atoms count as bonded within 1.22 times the sum of their covalent radii plus 0.1 Å, and hollows of different stacking aren't told apart. Wavenumbers are with the slab held still, so by the reduced mass the stretch of a bond to one of its atoms is too low, by up to about half where that atom is much the lighter. The layer is held still too, so the stretch of a heavy atom's bond to one of its light atoms can be several times too low. The layer's copies are spectators, and whatever the equation names is added to them. Every structure has that same count, which stay whole on the slab but are arranged anew, and its energy is taken against the layer alone, as its own search arranged it, which needn't be the lowest way. What is added can squeeze the spectators into the rest of a small cell, which can cost more than on a wide face at this coverage. Only a metal atom that is added, bare or in a complex, may bond to spectators, and not if one of its ligands is their like. Any other bond to one counts as another species, and so as another step. Whether such a layer would form, or last at a process's temperature, isn't tested here.", "the_layer_alone_in_rev-vdW-DF2": {"copies_by_their_bonds": {"Cl to 1 Si and 1 Ta": 8, "Cl to 1 Si": 6}, "it_rebuilds_the_face": "It moves atoms of the slab by up to about 1.4 Å."}, "known_errors": ["Against 9 binding energies of H, O and small molecules on Ru, Rh and Ir, derived from measurements, the mean absolute error was 0.33 eV (29% of the mean size) in rev-vdW-DF2, 0.49 (43%) in r²SCAN+rVV10, 0.33 (29%) in optB88-vdW and 0.29 (25%) in RPBE. In rev-vdW-DF2, all of them were too strong. RPBE's error is mostly that of NH₃ and two alkanes, which it binds too weakly or not at all. In rev-vdW-DF2, 7 differences between them of over 0.2 eV (0.61 on average) were 25% off, and 100% had the right sign. So rev-vdW-DF2 missed our pass mark (0.2 eV and 25%, with differences under 50% off and 85% right in sign). Trends between faces are barely tested. No measured case had a halogen, a precursor or a large ligand, or was on Mo or a compound.", "That check is of clean faces. Among spectators only two values were checked, water's binding among O on Ru and CO's barrier to burning among O on Rh (with 0.44 of a layer, against the measured 0.5), and the mean absolute error was 0.18 eV (20% of the mean size) in rev-vdW-DF2, 0.33 (37%) in r²SCAN+rVV10, 0.18 (21%) in optB88-vdW and 0.27 (30%) in RPBE. These are too few for a pass.", "A lower arrangement may exist. A fragment that is no step's reactant has seldom had such a start.", "Of 161 random states and tops on covered faces, a search twice as long from another seed found one lower by over 0.1 eV for 29 (18%), by 1.12 eV at most, and only a higher one for 25. It found one for 1 of the 2 that had none.", "In 14 random cases with no spin in the narrower cells, VASP's r²SCAN+rVV10 gave the saddles' heights over their two ends within 0.008 eV of this program's on average (1.0% of their mean size), and 0.04 eV at worst."], "search": "The learned potential PET-MAD relaxed 112 starts, and then 64 changes to the lowest. The starts brought the free molecule down onto the layer or into a hole in it, or took its poses from the clean face, so a lower form may lie behind a barrier. Some were set aside, as one of the slab's atoms left its site (2 starts); it left the surface (1 start). Another learned potential relaxed the lowest again. DFT relaxed 5 of the proposed structures.", "reaction": "H2(g) → H2*", "its_energy_eV": {"covered": {"rev-vdW-DF2": -0.06, "r²SCAN+rVV10": -0.05, "optB88-vdW": -0.08, "RPBE": 0.01, "range": "0.09 eV, of values near zero (0.03 eV without RPBE)", "signs": "too near zero to tell"}, "clean": {"rev-vdW-DF2": -0.06, "r²SCAN+rVV10": -0.05, "optB88-vdW": -0.07, "RPBE": 0.01}}, "rise_from_the_clean_face_eV": {"rev-vdW-DF2": 0.0, "r²SCAN+rVV10": 0.0, "optB88-vdW": 0.0, "RPBE": 0.0, "range": "0.00 eV, of values near zero (0.00 eV without RPBE)", "signs": "too near zero to tell"}, "entrance": {"about": "A rough estimate of what it costs to get through the layer. PET-MAD pressed the molecule through the layer onto the slab and lifted it off in several ways, and DFT relaxed only the highest point of the lowest one or two, with the height of its centre held and springs that keep its bonds from stretching far, which can raise it. A point whose layer then moved by over 0.8 Å is passed over, so the easiest way in may be lower. It lay 2.6 Å from the slab. That is no saddle, it includes any rearranging of the layer, and the factor has no entropy.", "above_the_free_molecule_eV": {"rev-vdW-DF2": 0.65, "r²SCAN+rVV10": 0.62, "optB88-vdW": 0.67, "RPBE": 0.96, "range": "0.34 eV, 47% of their mean size (0.05 eV without RPBE)", "signs": "agree"}, "°C": [200, 300, 400], "log10_Boltzmann_factor": {"rev-vdW-DF2": [-7.0, -5.8, -4.9], "r²SCAN+rVV10": [-6.6, -5.5, -4.6], "optB88-vdW": [-7.1, -5.9, -5.0], "RPBE": [-10.2, -8.4, -7.2], "range": [3.6, 2.9, 2.6], "range_without_RPBE": [0.5, 0.4, 0.4]}}, "in_rev-vdW-DF2": {"bonded": "it lies clear of the slab", "bonded_on_the_clean_face": "no bond to the slab", "bonds_to_the_slab_Å": "none, and the nearest contact is 4.61 Å", "own_bonds_Å": {"H1–H2": 0.75}, "bader_charge_e": -0.0, "bader_charges_e": {"H1": -0.01, "H2": 0.01}, "work_function_eV": {"the_layer_alone": 5.46, "with_it": 5.46}, "wavenumbers_cm-1": "62 96 107 136 146 4281", "to_the_nearest_spectators_Å": ["H2–Cl(l) 3.20", "H2–Cl(l) 3.32", "H1–Cl(l) 3.48"], "structure_Å": "H1 0.00 0.00 3.74; H2 -0.06 0.50 3.18; Cl(l) -2.33 2.05 1.54; Cl(l) 0.83 2.54 0.72; Cl(l) 1.91 -2.10 1.73"}, "doubts": ["Some of these results are doubtful; see the notes after them."], "notes_on_the_results": {"doubts": ["H2*, with the layer, moves an atom of the slab by about 2.0 Å, so it doesn't simply lie on the face as that was cut.", "The layer itself may not last. In rev-vdW-DF2 a structure of it in which one of the slab's atoms left its site lay 0.32 eV lower, and was set aside."]}, "run_times": ["a search for a fragment's layers with the learned potential PET-MAD (108 atoms): 3,490 s on 16 vCPUs (AMD EPYC).", "anneals by molecular dynamics, and relaxations with a learned potential, and not DFT (101 atoms): 125 s on one shared H100.", "relaxations with a learned potential, and not DFT, 2 runs (101 to 103 atoms): 1 s each on one shared H100.", "rev-vdW-DF2 relaxation of a slab in our DFT code, 10 runs (101 to 103 atoms): 52 to 803 s each on 16 vCPUs (AMD EPYC, Intel Xeon).", "rev-vdW-DF2 single point on a slab in our DFT code, with a search for lower electronic states, 8 runs (101 to 103 atoms): 29 to 640 s each on 16 vCPUs (AMD EPYC, Intel Xeon).", "a search for a fragment's poses with the learned potential PET-MAD (89 atoms): 155 s on 16 vCPUs (AMD EPYC).", "a search for a fragment's poses among spectators with the learned potential PET-MAD (103 atoms): 2,011 s on 16 vCPUs (Intel Xeon).", "r²SCAN+rVV10 single point on a slab in our DFT code, with a search for lower electronic states, 5 runs (101 to 103 atoms): 157 to 291 s each on 16 vCPUs (AMD EPYC, Intel Xeon).", "optB88-vdW single point on a slab in our DFT code, with a search for lower electronic states, 5 runs (101 to 103 atoms): 56 to 206 s each on 16 vCPUs (AMD EPYC, Intel Xeon).", "RPBE single point on a slab in our DFT code, with a search for lower electronic states, 5 runs (101 to 103 atoms): 54 to 77 s each on 16 vCPUs (AMD EPYC, Intel Xeon).", "rev-vdW-DF2 force constants of an adsorbate by finite differences in our DFT code (103 atoms): 228 s on 16 vCPUs (AMD EPYC).", "rev-vdW-DF2 relaxation with a molecule's height held in our DFT code, with the learned potential PET-MAD choosing the steps (103 atoms): 149 s on 16 vCPUs (AMD EPYC)."]}